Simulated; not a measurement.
{"formula": "KHg2InF8", "space_group": "P-1", "property": "effective masses", "method": {"name": "r²SCAN without spin–orbit coupling or phonons, as the bare bands' conductivity masses, averaged over each edge's carriers at 300 K", "program": "The DFT code and BoltzTraP2 26.3.1", "known_error": "We have no test on bands as narrow as its holes', whose masses depend strongly on the functional, and whose real carriers often hop as small polarons, while in our tests the electrons' masses of 12 semiconductors were 8% off HSE06's."}, "notes": ["A carrier's mass is the harmonic mean over directions.", "The distance to the next band is the least at one k-point, among the states within 0.1 eV of the edge.", "Spin–orbit coupling on its heavy atoms can change the masses markedly.", "Coordinates of k are in the reciprocal axes of the conventional cell.", "The remaining notes are on the crystal's structure and ground state.", "The gap of a halide in r²SCAN is typically 25 to 35% too narrow, by our tests."], "values": {"electron_mass_mₑ": 0.55, "electron_masses_by_direction_mₑ": {"at 10° from [011]": 0.46, "at 31° from [1−11]": 0.59, "at 15° from [11−1]": 0.62}, "electron_density_of_states_mass_mₑ": 0.55, "effective_density_of_conduction_states_at_300_K_per_cm3": 1e+19, "conduction_bottom_at": "Γ", "distance_to_the_next_conduction_band_eV": 2.25, "hole_mass_mₑ": 5.4, "hole_masses_by_direction_mₑ": {"at 30° from a": 2.5, "at 14° from [011]": 10, "at 16° from [11−1]": 17}, "hole_density_of_states_mass_mₑ": 6.7, "effective_density_of_valence_states_at_300_K_per_cm3": 4.4e+20, "valence_top_at": "zone-boundary point k = (0.5, 0, 0.5)", "distance_to_the_next_valence_band_eV": 0.01}, "structure": {"cell": {"a": 4.257, "b": 5.514, "c": 7.699, "alpha": 93.95, "beta": 89.15, "gamma": 94.69}, "sites": [["K", "1a", 0, 0, 0], ["Hg", "2i", 0.4914, 0.4872, 0.7484], ["In", "1b", 0, 0, 0.5], ["F", "2i", 0.0537, 0.7593, 0.2794], ["F", "2i", 0.0368, 0.7513, 0.6866], ["F", "2i", 0.4489, 0.2264, 0.5216], ["F", "2i", 0.5168, 0.2683, 0.0318]], "relaxed_in": "r²SCAN", "starting_structure": "a calculated one from the Alexandria database"}, "ground_state": {"method": "r²SCAN", "program": "dft", "energy_above_hull_meV_per_atom": 47, "magnetic_order": "none"}, "run_times": {"this_property": ["r²SCAN single point with band energies, 5 runs (12 atoms, 60 k-points): from 5 s (bands at 265 k-points) to 16 s (bands at 320 k-points) on 16 vCPUs, summing to 56 s.", "BoltzTraP2, band interpolation and Boltzmann transport (12 atoms, 3 bands, 666 irreducible k-points): 12 s on 4 vCPUs (AMD EPYC).", "Together these used 16 vCPU-minutes."]}}